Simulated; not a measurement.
{"formula": "Ba4Nb3O12", "space_group": "P6_3mc", "property": "orbital make-up of the electronic states", "method": {"name": "r²SCAN, with Löwdin's projections of the states", "program": "our DFT code", "known_error": "In our tests on 61 crystals, our DFT code and VASP agreed within 0.05 eV on a centre and 1 point on a share nine times in ten, but another choice of orbitals often changes a share by 10 to 60% of itself, and typically moves a centre by 0.1 eV, or by 0.3 for an early metal's d and 0.7 for a metal's p."}, "notes": ["Our DFT code projects the states on free atoms' orbitals, made orthogonal by Löwdin's method, and our own script averages over energy, so counts and shares are approximate.", "A shell's centre is the mean energy of the middle 80% of its filled states, over all its element's atoms, and its marks are the means around their 10% and 90% points. Its count includes its share of the bonds, so a formally empty shell has one too.", "What a shell has below the lowest energy that is counted, as in the 2s bands of N, O and F, is left out, so its count can be short.", "Energies are from the Fermi level, and states are counted down to −12 eV, or −17 for Ba 5p. A shell may have gaps between its marks, so its centre is a mean and needn't be a level. Weight in a distant band can pull a mark far out, and the centre too.", "Densities of states are of both spins, and are converged to about 5%, except beside narrow peaks and in dips. Those at the Fermi level are averaged over about 0.1 eV, so beside a steep edge they take in its tail.", "The rest of the states lies in shells that aren't named, such as most elements' outer s, or in no orbital, as between the atoms. Most metals' empty p shells aren't projected on, so their neighbours' counts and shares take in part of that weight.", "The empty d shell of Ba is projected on for the shares, and not for the counts.", "The d shell of Ba is wide enough to take in part of the neighbours' states, so its weight at the Fermi level can be too high.", "These states are calculated without spin–orbit coupling, which would split Ba 5p.", "The remaining notes are on the crystal's structure and ground state.", "Without a U, r²SCAN can turn an insulating oxide or halide with moments into a metal.", "r²SCAN can give a metal moments that are too large, or that the real one lacks, and can choose the wrong order."], "caution": "The crystal's structure or ground state is in some doubt; see the notes after the results.", "structure": {"cell": {"a": 5.837, "c": 19.18}, "sites": [["Ba", "2a", 0, 0, 0], ["Ba", "2b", "1/3", "2/3", 0.137], ["Ba", "2b", "1/3", "2/3", 0.362], ["Ba", "2b", "1/3", "2/3", 0.7364], ["Nb", "2a", 0, 0, 0.295], ["Nb", "2b", "1/3", "2/3", 0.5569], ["Nb", "2b", "1/3", "2/3", 0.9284], ["O", "6c", 0.1632, 0.8368, 0.2509], ["O", "6c", 0.1701, 0.8299, 0.8689], ["O", "6c", 0.1765, 0.8235, 0.6073], ["O", "6c", 0.4974, 0.5026, 0.9859]], "relaxed_in": "r²SCAN", "starting_structure": "a calculated one from the Materials Project"}, "values": {"filled_shells": {"Ba 5p": {"electrons_per_atom": 5.9, "centre_eV": -10.27, "lower_mark_eV": -10.8, "upper_mark_eV": -9.0}, "Nb 4d": {"electrons_per_atom": 2.6, "centre_eV": -3.11, "lower_mark_eV": -4.5, "upper_mark_eV": -1.9}, "O 2p": {"electrons_per_atom": 5.0, "centre_eV": -1.71, "lower_mark_eV": -3.7, "upper_mark_eV": -0.4}}, "states_at_the_fermi_level_per_eV_per_atom": 0.34, "mean_states_per_eV_per_atom_in_ranges_from_the_fermi_level": {"−1.5 to 0 eV": 1.12, "−0.3 to 0 eV": 0.65, "0 to 0.3 eV": 0.17, "0 to 1.5 eV": 0.035}, "shares_at_the_fermi_level_percent": {"O 2p": 97, "Ba 5d": 2, "the rest": 1}, "states_at_the_fermi_level_per_eV_per_atom_of_its_element": {"Ba 5d": 0.028, "Nb 4d": 0.003, "O 2p": 0.53}}, "ground_state": {"method": "r²SCAN", "program": "our DFT code", "energy_above_hull_meV_per_atom": 84, "magnetic_order": "ferromagnetic", "kind_of_order_is_decided_in_this_method": false}, "notes_on_the_results": {"notes": ["Within 1.5 eV of the Fermi level the density of states, per eV and atom and averaged over about 0.1 eV, is highest (1.43) at −0.50 eV. It stays above half of that from −1.88 to −0.18 eV, which reaches beyond those 1.5 eV. Within 1.5 eV of the Fermi level it is lowest (0.000) at the upper end of that range.", "The remaining notes are on the crystal's structure and ground state.", "The magnetic order is undecided, since a rougher run with opposed spins, which are slight within the atomic spheres, ended near or below parallel spins and wasn't followed up.", "The ground state's Fermi level lies about 0.2 eV below a gap of about 3.3 eV, with 2 holes between them for every 38 atoms."]}, "run_times": {"this_property": ["Our DFT code, r²SCAN single point with density of states, 2 runs (38 atoms, 147 k-points, 676-point k-mesh for the density of states, spin-polarised): 5.1 to 5.8 min each on 16 vCPUs (AMD EPYC).", "Of these, the runs added for the analysis of the shells (methods run: r²SCAN) used 82 vCPU-minutes.", "Of these, the runs added for the analysis of the Fermi level (methods run: r²SCAN) used 93 vCPU-minutes.", "A calculation may also rest on runs that weren't added for it."]}}